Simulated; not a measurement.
{"formula": "Ba6PdPt2Ag", "space_group": "R3", "property": "orbital make-up of the electronic states", "method": {"name": "r²SCAN, with Löwdin's projections of the states", "program": "our DFT code", "known_error": "In our tests on 61 crystals, our DFT code and VASP agreed within 0.05 eV on a centre and 1 point on a share nine times in ten, but another choice of orbitals often changes a share by 10 to 60% of itself, and typically moves a centre by 0.1 eV, or by 0.3 for an early metal's d and 0.7 for a metal's p."}, "notes": ["Our DFT code projects the states on free atoms' orbitals, made orthogonal by Löwdin's method, and our own script averages over energy, so counts and shares are approximate.", "A shell's centre is the mean energy of the middle 80% of its filled states, over all its element's atoms, and its marks are the means around their 10% and 90% points. Its count includes its share of the bonds, so a formally empty shell has one too.", "Energies are from the Fermi level, and states are counted down to −12 eV, or −17 for Ba 5p. A shell may have gaps between its marks, so its centre is a mean and needn't be a level. Weight in a distant band can pull a mark far out, and the centre too.", "Densities of states are of both spins, and are converged to about 5%, except beside narrow peaks and in dips. Those at the Fermi level are averaged over about 0.1 eV, so beside a steep edge they take in its tail.", "The rest of the states lies in shells that aren't named, such as most elements' outer s, or in no orbital, as between the atoms. Most metals' empty p shells aren't projected on, so their neighbours' counts and shares take in part of that weight.", "The empty d shell of Ba is projected on for the shares, and not for the counts.", "The d shell of Ba is wide enough to take in part of the neighbours' states, so its weight at the Fermi level can be too high.", "These states are calculated without spin–orbit coupling, which would split Ba 5p and Pt 5d."], "structure": {"cell": {"a": 7.972, "c": 22.413}, "sites": [["Ba", "9b", 0.0025, 0.348, 0], ["Ba", "9b", 0.0116, 0.6352, 0.504], ["Pd", "3a", 0, 0, 0.928], ["Pt", "3a", 0, 0, 0.2513], ["Pt", "3a", 0, 0, 0.7463], ["Ag", "3a", 0, 0, 0.4322]], "relaxed_in": "r²SCAN", "starting_structure": "a calculated one from the Alexandria database"}, "values": {"filled_shells": {"Ba 5p": {"electrons_per_atom": 6.0, "centre_eV": -14.11, "lower_mark_eV": -14.3, "upper_mark_eV": -14.0}, "Pd 4d": {"electrons_per_atom": 9.7, "centre_eV": -2.72, "lower_mark_eV": -3.0, "upper_mark_eV": -2.5}, "Pt 5d": {"electrons_per_atom": 9.5, "centre_eV": -2.78, "lower_mark_eV": -3.0, "upper_mark_eV": -2.5}, "Ag 4d": {"electrons_per_atom": 9.9, "centre_eV": -4.98, "lower_mark_eV": -5.0, "upper_mark_eV": -4.9}}, "states_at_the_fermi_level_per_eV_per_atom": 0.65, "mean_states_per_eV_per_atom_in_ranges_from_the_fermi_level": {"−1.5 to 0 eV": 0.33, "−0.3 to 0 eV": 0.68, "0 to 0.3 eV": 0.5, "0 to 1.5 eV": 1.02}, "shares_at_the_fermi_level_percent": {"Ba 5d": 62, "Pt 5d": 2, "Pd 4d": 1, "the rest": 35}, "states_at_the_fermi_level_per_eV_per_atom_of_its_element": {"Ba 5d": 0.66, "Pd 4d": 0.059, "Pt 5d": 0.066, "Ag 4d": 0.016}}, "ground_state": {"method": "r²SCAN", "program": "our DFT code", "energy_above_hull_meV_per_atom": 62, "magnetic_order": "none"}, "notes_on_the_results": {"notes": ["Within 1.5 eV of the Fermi level the density of states, per eV and atom and averaged over about 0.1 eV, is highest (1.79) at +1.10 eV. Unaveraged, it is under 0.002, as in a gap or a very light band, from about −1.47 to −0.82 eV."]}, "run_times": {"this_property": ["Our DFT code, r²SCAN single point with density of states, 2 runs (10 atoms, 6×6×6 k-mesh, 10×10×10 k-mesh for the density of states): 65 to 76 s each on 16 vCPUs (AMD EPYC).", "Of these, the runs added for the analysis of the shells (methods run: r²SCAN) used 17 vCPU-minutes.", "Of these, the runs added for the analysis of the Fermi level (methods run: r²SCAN) used 20 vCPU-minutes.", "A calculation may also rest on runs that weren't added for it."]}}